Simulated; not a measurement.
{"formula": "Ti3ZnN", "space_group": "P6_3/mmc", "property": "plasma frequency and Fermi velocity", "method": {"name": "r²SCAN", "program": "The DFT code and BoltzTraP2 26.3.1", "known_error": "In our tests on 28 metals, its plasma frequencies missed the measured ones by 13% in the median and were mostly too high, most of all in the magnets Fe and FeSn, at 1.7 and 2.6 times the measured."}, "notes": ["BoltzTraP2 interpolated the bands from 300 irreducible k-points. The sums over the Fermi surface are at 300 K, without spin–orbit coupling. The plasma frequency is Drude's, unscreened. All electrons are taken to have one mean free path λ, which isn't calculated. Correlations that make electrons heavier are left out."], "structure": {"cell": {"a": 5.683, "c": 4.876}, "sites": [["Ti", "6h", 0.8324, 0.6648, 0.25], ["Zn", "2c", "1/3", "2/3", 0.25], ["N", "2a", 0, 0, 0]], "relaxed_in": "r²SCAN", "starting_structure": "a calculated one from the Alexandria database"}, "values": {"plasma_frequency_eV": 2.64, "rms_fermi_velocity_1e5_m_per_s": 3.53, "resistivity_times_mean_free_path_1e-16_ohm_m2": 25.0, "lowest_plasma_frequency_eV": 2.19, "highest_plasma_frequency_eV": 3.37, "resistivity_times_mean_free_path_along_best_axis_1e-16_ohm_m2": 15.0, "resistivity_times_mean_free_path_along_worst_axis_1e-16_ohm_m2": 37.5}, "ground_state": {"method": "r²SCAN", "program": "dft", "energy_above_hull_meV_per_atom": 101, "magnetic_order": "none"}, "notes_on_the_results": {"notes": ["The plasma frequency is 2.19 eV in the ab plane and 3.37 along c, with a root mean square of 2.64. On their own k-mesh, these sums have 0.29 states per eV and atom at the Fermi level.", "The resistivity times λ is 37.5 × 10⁻¹⁶ Ω m² in the ab plane and 15.0 along c, with a harmonic mean of 25.0.", "The remaining notes are on the crystal's structure and ground state.", "The crystal lies 101 meV per atom above another structure of this formula, one from the Materials Project in space group Cmcm."]}, "run_times": {"this_property": ["r²SCAN single point with band energies (10 atoms, 392 k-points, bands at 60 k-points): 9 s on 4 vCPUs (AMD EPYC).", "r²SCAN single point with band energies, 4 runs (10 atoms, 392 k-points): from 9 s (bands at 152 k-points) to 15 s (bands at 320 k-points) on 16 vCPUs (AMD EPYC), summing to 44 s.", "BoltzTraP2, band interpolation and Boltzmann transport, 3 runs (10 atoms, 5 bands): from 2 s (60 irreducible k-points) to 4 s (300 irreducible k-points) on 4 vCPUs (Intel Xeon), summing to 9 s.", "Together these used 13 vCPU-minutes."]}}